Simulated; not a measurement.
{"formula": "CsAg2AlF6", "space_group": "R-3", "property": "effective masses", "method": {"name": "r²SCAN without spin–orbit coupling or phonons, as the bare bands' conductivity masses, averaged over each edge's carriers at 300 K", "program": "The DFT code and BoltzTraP2 26.3.1", "known_error": "We have no test on bands as narrow as its holes', whose masses depend strongly on the functional, and whose real carriers often hop as small polarons, while in our tests the electrons' masses of 12 semiconductors were 8% off HSE06's."}, "notes": ["A carrier's mass is the harmonic mean over directions.", "The distance to the next band is the least at one k-point, among the states within 0.1 eV of the edge.", "Coordinates of k are in the reciprocal axes of the conventional cell.", "The remaining notes are on the crystal's structure and ground state.", "r²SCAN puts Cu's and Ag's filled d levels too high, so such a compound's gap is typically 1 to 2 eV too narrow, and can close."], "structure": {"cell": {"a": 6.243, "c": 14.452}, "sites": [["Cs", "3a", 0, 0, 0], ["Ag", "6c", 0, 0, 0.2761], ["Al", "3b", 0, 0, 0.5], ["F", "18f", 0.0472, 0.2562, 0.4267]], "relaxed_in": "r²SCAN", "starting_structure": "a calculated one from the Alexandria database"}, "values": {"electron_mass_mₑ": 0.53, "electron_masses_by_direction_mₑ": {"in the ab plane": 0.53, "along c": 0.55}, "electron_density_of_states_mass_mₑ": 0.53, "effective_density_of_conduction_states_at_300_K_per_cm3": 9.6e+18, "conduction_bottom_at": "Γ", "distance_to_the_next_conduction_band_eV": 2.93, "hole_mass_mₑ": 37, "hole_masses_by_direction_mₑ": {"in the ab plane": 42, "along c": 30}, "hole_density_of_states_mass_mₑ": 36, "effective_density_of_valence_states_at_300_K_per_cm3": 5.5e+21, "valence_top_at": "near k = (0.26, −0.11, 0.08)", "distance_to_the_next_valence_band_eV": 0.0}, "ground_state": {"method": "r²SCAN", "program": "dft", "energy_above_hull_meV_per_atom": 45, "magnetic_order": "none"}, "notes_on_the_results": {"notes": ["The valence band comes within 0.02 eV of its top at Γ too."]}, "run_times": {"this_property": ["r²SCAN single point with band energies, 4 runs (10 atoms, 4×4×4 k-mesh): from 8 s (bands at 1 k-point) to 19 s (bands at 94 k-points) on 4 vCPUs (Intel Xeon), summing to 58 s.", "r²SCAN single point with band energies, 2 runs (10 atoms, 4×4×4 k-mesh, bands at 320 k-points): 9 to 22 s each on 16 vCPUs (Intel Xeon).", "BoltzTraP2, band interpolation and Boltzmann transport (10 atoms, 7 bands, 252 irreducible k-points): 6 s on 4 vCPUs (Intel Xeon).", "Together these used 13 vCPU-minutes."]}}